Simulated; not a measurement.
{"formula": "Zr3IrCu2", "space_group": "Cmmm", "property": "Bader charges", "method": {"name": "r²SCAN, with Bader's analysis of the density", "program": "our DFT code", "known_error": "In our tests on over 100 crystals, our DFT code's and VASP's mean charges of an element differed by 0.01 e in the median, and by about 0.3 e at most, in perchlorates, where our DFT code's match a calculation with all the electrons."}, "notes": ["A Bader charge is not an oxidation state: in a salt it's usually smaller, and in an alloy it also counts how the atoms share the space.", "Our own script averages the atoms' charges, and gives any maximum of the density on a bond between two like atoms of a non-metal or metalloid to those atoms.", "Electrons between the atoms, as in an electride, count as an atom's unless the density has a maximum there.", "The values leave out spin–orbit coupling."], "structure": {"cell": {"a": 4.583, "b": 13.818, "c": 3.317}, "sites": [["Zr", "2a", 0, 0, 0], ["Zr", "4i", 0, 0.3363, 0], ["Ir", "2c", 0.5, 0, 0.5], ["Cu", "4j", 0, 0.1765, 0.5]], "relaxed_in": "r²SCAN", "starting_structure": "a calculated one from the Alexandria database"}, "values": {"mean_charges_e": {"Zr": 1.44, "Ir": -2.16, "Cu": -1.09}, "mean_basin_volumes_Å3": {"Zr": 14.5, "Ir": 25.3, "Cu": 18.1}}, "ground_state": {"method": "r²SCAN", "program": "our DFT code", "energy_above_hull_meV_per_atom": 67, "magnetic_order": "none"}, "run_times": {"this_property": ["Our DFT code, r²SCAN single point with Bader charges (6 atoms, 864 k-points): 25 s on 4 vCPUs (AMD EPYC)."]}}